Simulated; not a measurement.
{"fragment": "Co(CO)", "formula": "CoCO", "face": "Co(0001)", "about": "Part of a network of reactions for the thermal atomic layer deposition of Co on itself. The slab was cut from the crystal at rev-vdW-DF2's lattice (a = 2.478, c = 4.003 Å), and is 6.0 Å thick, with its lowest 50% of atoms held. It's a magnet in rev-vdW-DF2, with up to 1.7 μB on an atom, and the learned potentials that proposed its structures take no spin. In rev-vdW-DF2's tests of this slab with Cl, CO and an adatom, a finer k-mesh than the energies' moved an energy of adsorption by up to 0.02 eV (1.2%), a wider cell (where the site was the same) by 0.01 eV (0.7%), and more held layers by 0.02 eV (0.9%), where the percentages are of those energies' mean size. r²SCAN+rVV10 makes the clean slab a stronger magnet than rev-vdW-DF2 does (1.80 μB an atom against 1.67), and can stand apart on it: counted from CH₄ and H₂, it puts a C atom 0.67 eV higher, against at most 0.13 on the pure metals without spin.", "method": "Plane-wave PAW DFT. rev-vdW-DF2 made the structures and vibrations, from starts that learned potentials proposed, and r²SCAN+rVV10, optB88-vdW and RPBE are single points on those structures. optB88-vdW is close kin to rev-vdW-DF2, so their agreement shows little, and RPBE has no dispersion, so it binds large fragments too weakly. A star marks what is adsorbed. Each fragment is alone in its cell on a clean face, where a film that grows is crowded and rough. Energies are electronic, with no zero-point energy unless they say so. The slab is Co64, with its lowest 32 atoms held, in a cell of 0.85 nm² by 22.5 Å, with a dipole correction. Its k-mesh is 2×2 shifted for structures and 3×3 shifted for energies, which are extrapolated from a Gaussian smearing of 0.2 eV. Each energy had a search for lower electronic states. rev-vdW-DF2's also tested for a magnet, and the other methods have spin only where it found one. Free molecules and solids were relaxed in rev-vdW-DF2 too, in cells and meshes of their own, and each method has one cutoff for them and the slab. Atoms count as bonded within 1.22 times the sum of their covalent radii plus 0.1 Å, and hollows of different stacking aren't told apart. Wavenumbers are with the slab held still, so by the reduced mass the stretch of a bond to one of its atoms is too low, by up to about half where that atom is much the lighter.", "search": "The learned potential PET-MAD relaxed 112 starts, which were made by docking it at random sites. It then tried 64 changes to the lowest. Another learned potential relaxed 144 more starts. DFT relaxed 5 of the proposed structures.", "known_errors": ["Against 9 binding energies of H, O and small molecules on Ru, Rh and Ir, derived from measurements, the mean absolute error was 0.33 eV (29% of the mean size) in rev-vdW-DF2, 0.49 (43%) in r²SCAN+rVV10, 0.33 (29%) in optB88-vdW and 0.29 (25%) in RPBE. In rev-vdW-DF2, all of them were too strong. RPBE's error is mostly that of NH₃ and two alkanes, which it binds too weakly or not at all. In rev-vdW-DF2, 7 differences between them of over 0.2 eV (0.61 on average) were 25% off, and 100% had the right sign. So rev-vdW-DF2 missed our pass mark (0.2 eV and 25%, with differences under 50% off and 85% right in sign). Trends between faces are barely tested. No measured case had a halogen, a precursor or a large ligand, or was on Mo or a compound.", "In all 26 whole reactions that were checked against tabulated enthalpies (of metal halides, carbonyls and RuO₄), all four methods put the way from the gaseous precursor to the film too far uphill, by a mean 1.6 to 1.9 eV a molecule (47% to 57% of the mean size). Their spread doesn't show this error, and how it's shared among the steps is unknown.", "A random 75 early fragments were searched again, about three times as hard and from another seed. In rev-vdW-DF2 that found a state over 0.1 eV lower (3% of a mean formation energy) in 6 of them, by at most 0.8 eV. The larger ones among them had had about 50 to 65 starts on PET-MAD, where later ones have 112."], "formation_energy_eV": {"reaction": "Co(solid) + CH4(g) + H2O(g) → Co(CO)* + 3 H2(g)", "rev-vdW-DF2": 2.06, "r²SCAN+rVV10": 2.4, "optB88-vdW": 1.99, "RPBE": 2.61, "range": "0.62 eV, 27% of their mean size (0.41 eV without RPBE)", "signs": "agree"}, "in_rev-vdW-DF2": {"bonded": "Co to 3 Co; C to 3 Co", "bonds_to_the_slab_Å": {"Co1–Co(s)": [2.25, 2.3, 2.31], "C2–Co(s)": [1.88, 1.94, 1.99]}, "own_bonds_Å": {"Co1–O3": 2.08, "C2–O3": 1.25}, "bader_charge_e": -0.35, "bader_charges_e": {"Co1": 0.35, "C2": 0.38, "O3": -1.09}, "work_function_eV": {"clean": 5.21, "with_it": 5.06}, "d_band_centre_of_the_bonded_atoms_when_clean_eV": -1.39, "moment_of_the_cell_μB": {"clean": 106.89, "with_it": 107.29}, "largest_move_of_a_slab_atom_Å": 0.11, "wavenumbers_cm-1": "105 111 151 215 230 262 319 380 1434", "poses_and_their_eV_above_it_on_the_structures_mesh": [["Co to 3 Co; C to 3 Co", 0.0], ["Co to 3 Co; C to 3 Co", 0.08], ["Co to 4 Co; C to 3 Co", 0.13]], "structure_Å": "Co1 0.00 0.00 1.75; C2 1.03 2.13 1.33; O3 0.87 1.73 2.50; Co(s) -1.39 -0.76 0.07; Co(s) 1.17 -0.80 0.01; Co(s) -0.15 1.42 -0.05; Co(s) 2.37 1.39 0.06; Co(s) 1.12 3.55 0.10"}, "notes_on_the_results": {"doubts": ["It has a ligand that touches its Co only by another atom than the usual C, which is 2.40 Å away."]}, "run_times": ["a search for a fragment's poses with the learned potential PET-MAD (67 atoms): 285 s on 16 vCPUs (AMD EPYC).", "relaxations with a learned potential, and not DFT (67 atoms): 9 s on one shared H100.", "rev-vdW-DF2 relaxation of a slab, 6 runs (64 to 67 atoms): 82 to 840 s each on 16 vCPUs (AMD EPYC, Intel Xeon).", "rev-vdW-DF2 single point on a slab, with a search for lower electronic states, 3 runs (64 to 67 atoms): 138 to 440 s each on 16 vCPUs (Intel Xeon).", "r²SCAN+rVV10 single point on a slab, with a search for lower electronic states, 2 runs (64 to 67 atoms): 241 to 404 s each on 16 vCPUs (AMD EPYC).", "optB88-vdW single point on a slab, with a search for lower electronic states, 2 runs (64 to 67 atoms): 277 to 467 s each on 16 vCPUs (Intel Xeon).", "RPBE single point on a slab, with a search for lower electronic states, 2 runs (64 to 67 atoms): 124 to 143 s each on 16 vCPUs (AMD EPYC).", "rev-vdW-DF2 force constants of an adsorbate by finite differences in the DFT code (67 atoms): 443 s on 16 vCPUs (AMD EPYC)."]}